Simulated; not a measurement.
{"formula": "PHF4", "space_group": "P2_1/c", "property": "Bader charges", "method": {"name": "r²SCAN+rVV10, with Bader's analysis of the density", "program": "our DFT code", "known_error": "In our tests on over 100 crystals, our DFT code's and VASP's mean charges of an element differed by 0.01 e in the median, and by about 0.3 e at most, in perchlorates, where our DFT code's match a calculation with all the electrons."}, "notes": ["A Bader charge is not an oxidation state: in a salt it's usually smaller, and in an alloy it also counts how the atoms share the space.", "Our own script averages the atoms' charges, and gives any maximum of the density on a bond between two like atoms of a non-metal or metalloid to those atoms.", "The remaining notes are on the crystal's structure and ground state.", "In a crystal of molecules, the gap in r²SCAN+rVV10 was typically 35 to 45% narrower than by G₀W₀ in our tests."], "values": {"mean_charges_e": {"P": 3.72, "H": -0.47, "F": -0.81}, "mean_basin_volumes_Å3": {"P": 3.4, "H": 7.3, "F": 14.9}}, "structure": {"cell": {"a": 4.447, "b": 7.814, "c": 9.224, "beta": 118.21}, "sites": [["P", "4e", 0.1872, 0.2138, 0.1779], ["H", "4e", 0.3373, 0.1082, 0.1104], ["F", "4e", 0.0557, 0.6399, 0.921], ["F", "4e", 0.1312, 0.5824, 0.383], ["F", "4e", 0.2457, 0.1972, 0.3565], ["F", "4e", 0.5113, 0.1584, 0.7405]], "relaxed_in": "r²SCAN+rVV10", "starting_structure": "a calculated one from the Materials Project"}, "ground_state": {"method": "r²SCAN+rVV10", "program": "our DFT code", "energy_above_hull_meV_per_atom": 24, "magnetic_order": "none"}, "run_times": {"this_property": ["Our DFT code, r²SCAN+rVV10 single point with Bader charges (24 atoms, 144 k-points): 18 s on 16 vCPUs (Intel Xeon)."]}}